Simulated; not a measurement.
{"material": "HfO2 with Si on 6.25% of the cation sites, as a (001) film at +2% biaxial strain", "wanted": "its permittivity, stiffness and piezoelectric constants", "series": ["Fluorite oxides with 2 Si on cation sites, in a cell of 32 formula units, as a (001) film at +2% strain: the host changes", "HfO2 with 2 Si on cation sites, in a cell of 32 formula units, as a (001) film: the strain changes", "HfO2 with 2 X on cation sites, in a cell of 32 formula units, as a (001) film at +2% strain: the element X changes", "HfO2 with n Si on cation sites, in a cell of 32 formula units, as a (001) film at +2% strain: the number n changes"], "method": "Plane-wave PAW DFT in our DFT code, at 0 K, in a neutral periodic cell of 32 formula units, Hf30Si2O64, with a smooth cutoff centred at 570 eV (510 in HSE06). Structures were searched with the learned potential PET-MAD, and relaxed on the forces of r²SCAN+rVV10. The cations are in one fixed quasi-random arrangement. The search for the tetragonal phase leans against forms in which Hf and Zr lose their eighth bond, so such a form can lie lower. The film is a bulk cell with no surfaces, whose plane is held at this strain from the same composition's stress-free polar phase (positive is tensile). It can stretch and shear out of that plane. The other phases are clamped to that plane, each in the lowest of the orientations that fit it best. One that wasn't found may last in an orientation that fits less well. Values in r²SCAN, PBEsol and LDA are each relaxed again in that functional, on its own lattice. Gaps are between the last filled and the first empty level on four k-points that include Γ, after a search for lower electronic states, and HSE06's are on the r²SCAN+rVV10 structures. Optical permittivities and Born charges are by perturbation theory, on k-points that our DFT code refines. The ions' harmonic response, the stiffness and the Berry phases are by finite differences on the k-point (¼, ¼, ¼).", "definitions": "Permittivities are relative and at fixed strain, stiffnesses are at fixed field, and piezoelectric constants are the proper ones. All are those of one domain, with no part from moving walls, hopping defects or a change of phase. Axes 1, 2 and 3 are x, y and z, which lie along or near each cell's a, b and c. In the polar phase a is the long axis, and c points along the polarisation as counted from the fluorite structure. The tetragonal phase has a cell like the fluorite's, and its fourfold axis is that of its largest shift, which is usually a. d33f is along the normal of the film, with the plane across it clamped. A mean is a third of the trace. Stiffnesses are the slopes of the stress in the strained state, and C13 is that of σ3. The effective polar frequency is that at which one vibration with all the Born charges' strength would give the ions' part of the permittivity. The shifts are means along axis 3, for a field or a strain along it, and linearity is tested only there. Coordinations are Hoppe's effective ones.", "known_errors": ["Mean errors of r²SCAN+rVV10 against measurements at room temperature, with marks that were set beforehand: monoclinic and polar fluorites' static permittivity, 17% on 4 values (mark 25%); bulk yttria-stabilised zirconia's static permittivity, 21% on 4 values (mark 20%) and 44% on 1 change with doping, which misses; doped tetragonal and cubic films' static permittivity, 41% on 6 values (mark 25%), which misses; yttria-stabilised zirconia's optical permittivity, 9% on 1 value (mark 10%).", "For HfO2 and its alloys alone, the sizes were off by these amounts: static permittivity −31 to +145% (8 values).", "For ZrO2 and its alloys alone, the sizes were off by these amounts: static permittivity −11 to +27% (6 values); optical permittivity +9% (1 value).", "Laboratories differ by up to about half on these permittivities. Stiffnesses, piezoelectric constants, strained films and uncompensated vacancies weren't checked against measurements.", "Against denser k-meshes, in one or two doped cells, the semilocal permittivities, stiffnesses and e33 moved by 0.2% at most, and the shears' e by under 2%, but the one k-point splits tetragonal HfO2's two equal principal values by up to 6%.", "In 16 polar cells VASP, along our DFT code's patterns of shifts, differed on average by 2.9% in the ions' part of ε33, 3.7% in e33 and 0.6% in C33.", "In 3 doped hafnias, the standard deviation between two or three quasi-random arrangements was 0 to 2% in the monoclinic phase's mean static permittivity, 1 to 5% in the polar one's, 18 to 39% in the tetragonal one's and 7 to 43% in e33.", "In 5 doped zirconias, the standard deviation between two or three quasi-random arrangements was 0 to 1% in the monoclinic phase's mean static permittivity, 1 to 10% in the polar one's, 2 to 7% in the tetragonal one's and 3 to 32% in e33."], "doubts": ["Some of these results are doubtful; see the notes after them."], "phases": {"polar orthorhombic (Pca2₁)": {"not_found": "It relaxed to a structure nearer to the monoclinic phase. It ended 0.19 Å rms from the pure monoclinic phase, with 0 atoms over 0.7 Å from its sites, and 26% of the way to the Pbcn phase."}, "tetragonal (P4₂/nmc)": {"orientation": "It has its fourfold axis in the film's plane.", "mean_static_permittivity": {"r²SCAN+rVV10": 21.9, "r²SCAN": 20.1, "PBEsol": 20.7, "LDA": 21.1}, "static_permittivity_normal_to_the_film": {"r²SCAN+rVV10": 24.3, "r²SCAN": 22.1, "PBEsol": 22.9, "LDA": 23.4}, "static_permittivity's_principal_values": {"r²SCAN+rVV10": [17.3, 22.0, 26.3], "r²SCAN": [16.6, 21.1, 22.5], "PBEsol": [17.7, 21.4, 23.1], "LDA": [17.8, 21.5, 24.0]}, "mean_optical_permittivity": {"r²SCAN+rVV10": 4.54, "r²SCAN": 4.5, "PBEsol": 4.9, "LDA": 4.94}, "gap_eV": {"r²SCAN+rVV10": 4.98, "r²SCAN": 4.94, "PBEsol": 4.37, "LDA": 4.37, "HSE06": 6.18}, "lattice_constants_A": {"r²SCAN+rVV10": [5.376, 5.087, 4.993], "r²SCAN": [5.404, 5.097, 5.019], "PBEsol": [5.37, 5.087, 5.004], "LDA": [5.311, 5.047, 4.951]}, "share_of_Hf_and_Zr_with_eight_bonds_of_those_that_vacancies_allow": {"r²SCAN+rVV10": 0.07, "r²SCAN": 0.03, "PBEsol": 0.03, "LDA": 0.07}, "what_explains_them_in_r²SCAN+rVV10": {"angles_deg": [89.9, 84.2, 90.0], "volume_per_cation_site_A3": 33.96, "density_g_per_cm3": 9.833, "by_element": {"Si": {"coordination": 4.0, "bond_A": 1.673, "bader_charge_e": 3.31, "mean_born_charge_e": 3.92, "shift_against_O_pm_per_MV_per_cm": 0.44}, "Hf": {"coordination": 6.2, "bond_A": 2.119, "bader_charge_e": 2.73, "mean_born_charge_e": 5.1, "shift_against_O_pm_per_MV_per_cm": 0.86}, "O": {"coordination": 2.9, "bond_A": 2.065, "bader_charge_e": -1.38, "mean_born_charge_e": -2.51}}, "mean_stress_in_the_plane_GPa": 4.9, "anions'_mean_tetragonal_shift_along_a_b_c_A": [0.39, 0.0, 0.04], "effective_polar_frequency_per_cm": 293, "ions'_part_of_the_permittivity_33": {"linear": 19.7, "between fields of ±1 MV/cm": 19.7}}}, "monoclinic (P2₁/c)": {"orientation": "It has its long axis (when stress-free) in the film's plane and its twofold axis in the film's plane.", "mean_static_permittivity": {"r²SCAN+rVV10": 17.2, "r²SCAN": 17.6, "PBEsol": 18.0, "LDA": 17.6}, "static_permittivity_normal_to_the_film": {"r²SCAN+rVV10": 19.2, "r²SCAN": 19.7, "PBEsol": 20.1, "LDA": 19.4}, "static_permittivity's_principal_values": {"r²SCAN+rVV10": [14.7, 17.4, 19.5], "r²SCAN": [15.0, 17.8, 20.0], "PBEsol": [15.6, 18.0, 20.3], "LDA": [15.4, 17.7, 19.6]}, "mean_optical_permittivity": {"r²SCAN+rVV10": 4.48, "r²SCAN": 4.45, "PBEsol": 4.85, "LDA": 4.88}, "gap_eV": {"r²SCAN+rVV10": 4.74, "r²SCAN": 4.75, "PBEsol": 4.1, "LDA": 4.01, "HSE06": 5.89}, "lattice_constants_A": {"r²SCAN+rVV10": [5.376, 5.087, 5.094], "r²SCAN": [5.404, 5.097, 5.107], "PBEsol": [5.37, 5.087, 5.095], "LDA": [5.311, 5.047, 5.05]}, "what_explains_them_in_r²SCAN+rVV10": {"angles_deg": [90.3, 99.6, 90.0], "volume_per_cation_site_A3": 34.34, "density_g_per_cm3": 9.725, "by_element": {"Si": {"coordination": 4.4, "bond_A": 1.723, "bader_charge_e": 3.29, "mean_born_charge_e": 4.06, "shift_against_O_pm_per_MV_per_cm": 0.38}, "Hf": {"coordination": 6.5, "bond_A": 2.116, "bader_charge_e": 2.72, "mean_born_charge_e": 5.1, "shift_against_O_pm_per_MV_per_cm": 0.6}, "O": {"coordination": 3.1, "bond_A": 2.073, "bader_charge_e": -1.38, "mean_born_charge_e": -2.52}}, "mean_stress_in_the_plane_GPa": 1.7, "effective_polar_frequency_per_cm": 345, "ions'_part_of_the_permittivity_33": {"linear": 14.7, "between fields of ±1 MV/cm": 14.7}}}}, "changes": {"from": "HfO2 with Si on 6.25% of the cation sites, as a (001) film at 0% biaxial strain", "the tetragonal phase's static permittivity normal to the film, with its fourfold axis in the film's plane": {"r²SCAN+rVV10": -8.1, "r²SCAN": -9.9, "PBEsol": -10.8, "LDA": -9.2, "methods_agree_on_the_sign": "yes", "note": "In at least one method the other case's tetragonal cell is far from its pure phase."}, "the monoclinic phase's static permittivity normal to the film, with its long axis (when stress-free) in the film's plane and its twofold axis in the film's plane": {"r²SCAN+rVV10": -0.9, "r²SCAN": -0.9, "PBEsol": -0.8, "LDA": -0.6, "methods_agree_on_the_sign": "yes"}}, "r²SCAN+rVV10_structure_of_the_tetragonal_phase": {"cell_A": [[10.751, 0.0, 0.0], [0.0, 10.175, 0.0], [1.018, 0.019, 9.934]], "fractional_positions": {"Si": "0.9998 0.9709 0.9991; 0.2420 0.5250 0.2482", "Hf": "0.9918 0.9951 0.4912; 0.9977 0.2223 0.2374; 0.0192 0.2227 0.7665; 0.0038 0.4669 0.0055; 0.0006 0.5017 0.5045; 0.9752 0.7354 0.2384; 0.0047 0.7409 0.7610; 0.2619 0.0259 0.2606; 0.2587 0.9979 0.7611; 0.2681 0.2747 0.0236; 0.2441 0.2713 0.4938; 0.2364 0.5026 0.7402; 0.2532 0.7560 0.0010; 0.2211 0.7621 0.4782; 0.4882 0.9974 0.9931; 0.4859 0.9714 0.4948; 0.5249 0.2336 0.2677; 0.4928 0.2386 0.7503; 0.5072 0.5063 0.0052; 0.5071 0.4749 0.5078; 0.4966 0.7364 0.2462; 0.4746 0.7313 0.7271; 0.7474 0.9937 0.2528; 0.7466 0.0315 0.7520; 0.7463 0.2671 0.9919; 0.7791 0.2657 0.5058; 0.7390 0.5043 0.2399; 0.7374 0.5326 0.7391; 0.7358 0.7716 0.9909; 0.7516 0.7694 0.5076", "O": "0.1663 0.1352 0.1401; 0.1046 0.1519 0.3908; 0.1747 0.1348 0.6479; 0.0841 0.0698 0.8909; 0.0991 0.3612 0.1265; 0.1758 0.4287 0.3714; 0.0972 0.3733 0.6236; 0.1649 0.3485 0.8743; 0.1602 0.6188 0.1462; 0.0646 0.6618 0.3921; 0.1413 0.6245 0.6209; 0.0839 0.5960 0.8706; 0.0719 0.8575 0.0860; 0.1409 0.8995 0.3597; 0.0795 0.8716 0.6095; 0.1676 0.8316 0.8411; 0.4145 0.1480 0.1372; 0.3532 0.1181 0.4021; 0.4229 0.0884 0.6515; 0.3410 0.1229 0.8934; 0.3331 0.4313 0.1424; 0.4138 0.3548 0.3918; 0.3482 0.3533 0.6425; 0.4211 0.3641 0.9041; 0.4162 0.6716 0.0851; 0.3175 0.6335 0.3331; 0.3870 0.6048 0.6046; 0.3330 0.6179 0.8597; 0.3232 0.9093 0.1041; 0.3865 0.8685 0.3612; 0.3339 0.8586 0.6134; 0.4036 0.8726 0.8641; 0.6763 0.1352 0.1375; 0.6007 0.0958 0.3802; 0.6634 0.1499 0.6321; 0.5949 0.1493 0.8893; 0.5945 0.3796 0.1369; 0.6668 0.3598 0.3831; 0.5961 0.3863 0.6513; 0.6718 0.4157 0.8955; 0.6512 0.6253 0.1093; 0.5697 0.5879 0.3476; 0.6364 0.6267 0.6011; 0.5847 0.6428 0.8573; 0.5795 0.8870 0.1271; 0.6384 0.8496 0.3718; 0.5888 0.8708 0.6252; 0.6536 0.9069 0.8822; 0.9266 0.0670 0.1170; 0.8522 0.1222 0.3678; 0.9187 0.1464 0.6180; 0.8464 0.1375 0.8684; 0.8496 0.3463 0.1356; 0.9306 0.3645 0.3803; 0.8448 0.4057 0.6208; 0.9154 0.3645 0.8776; 0.9035 0.5928 0.1259; 0.8208 0.6284 0.3662; 0.8912 0.6495 0.6171; 0.8360 0.6491 0.8627; 0.8195 0.8338 0.1476; 0.8918 0.8770 0.3727; 0.8366 0.9047 0.6223; 0.9142 0.8831 0.9004"}}, "notes_on_the_results": {"doubts": ["In every method the tetragonal cell has distorted with the cell's own period, and only 3 to 7% of the Hf and Zr that could have eight bonds keep them. That can halve its permittivity."]}, "run_times": ["one phase's search with PET-MAD, and its r²SCAN+rVV10 relaxations in our DFT code, 3 runs (96 atoms): 246 to 544 s each on 4 vCPUs (AMD EPYC).", "one phase's search with PET-MAD, and its r²SCAN+rVV10 relaxations in our DFT code, 3 runs (96 atoms): 341 to 500 s each on 8 vCPUs (AMD EPYC).", "one phase's r²SCAN+rVV10 relaxations in our DFT code as a clamped film, with starts and steps from PET-MAD, 3 runs (96 atoms): 422 to 1,090 s each on 8 vCPUs (AMD EPYC).", "r²SCAN+rVV10 relaxations and responses to fields and strains, for 2 phases, in our DFT code (96 atoms): 1,698 s on 16 vCPUs (AMD EPYC).", "the phases relaxed again in r²SCAN, in our DFT code, with steps from PET-MAD (96 atoms): 367 s on 8 vCPUs (AMD EPYC).", "r²SCAN relaxations and responses to fields and strains, for 2 phases, in our DFT code (96 atoms): 1,458 s on 16 vCPUs (AMD EPYC).", "the phases relaxed again in PBEsol, in our DFT code, with steps from PET-MAD (96 atoms): 273 s on 8 vCPUs (AMD EPYC).", "PBEsol relaxations and responses to fields and strains, for 2 phases, in our DFT code (96 atoms): 924 s on 16 vCPUs (AMD EPYC).", "the phases relaxed again in LDA, in our DFT code, with steps from PET-MAD (96 atoms): 221 s on 8 vCPUs (AMD EPYC).", "LDA relaxations and responses to fields and strains, for 2 phases, in our DFT code (96 atoms): 1,288 s on 16 vCPUs (AMD EPYC).", "HSE06 single points in our DFT code, with a search for lower electronic states (96 atoms): 21 s on one H200."]}